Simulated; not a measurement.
{"formula": "LaY2PuO8", "space_group": "Cmmm", "property": "magnetic ground state among collinear orders", "method": {"name": "r²SCAN", "program": "dft", "known_error": "On compounds of Ce, Yb and the actinides in our tests, it told rightly whether a magnet has a net moment or is an antiferromagnet in 29 of 41, and gave moments to 30 of 43 that have no magnetic order."}, "notes": ["The moments are spins alone, and a site's is that within a sphere whose radius is about 0.4 of its atom's shortest bond.", "A label such as O2 counts that element's sites, in the structure's order.", "The values with spin–orbit coupling rest on a further run, with no atom moved and the spins started along c. All the others leave it out. A small change in an actinide's spin doesn't show that the coupling matters little.", "A partly filled 5f shell has several states in r²SCAN, and a calculation can end in one that is up to 0.1 eV per atom above the lowest, with another gap and another ranking of the magnetic orders.", "The moments on plutonium are the spins alone, without the orbital moment, which opposes the spin and is usually as large or larger. The real moments on plutonium, and their order, may be quite different, or they may vanish.", "r²SCAN puts the filled 5f levels of plutonium too high and the empty ones too low, so the real gap may be much wider than r²SCAN's, as it was by 1.5 to 2 eV in our tests of three dioxides.", "With spin–orbit coupling a gap in r²SCAN is usually too narrow, so it needn't be nearer the real one than the gap without."], "caution": "Some of these results are doubtful; see the notes after them.", "structure": {"cell": {"a": 7.181, "b": 7.191, "c": 7.15}, "sites": [["La", "2a", 0, 0, 0], ["Y", "4l", 0, 0.5, 0.2442], ["Pu", "2d", 0, 0, 0.5], ["O", "4g", 0.3178, 0, 0], ["O", "4h", 0.2786, 0, 0.5], ["O", "8n", 0, 0.1866, 0.291]], "relaxed_in": "r²SCAN", "starting_structure": "a calculated one from the Alexandria database"}, "values": {"magnetic_order": "antiferromagnetic", "kind_of_order_is_decided_in_this_method": true, "net_moment_μB_per_formula_unit": 0.0, "site_moments_μB": {"Pu": [1.18, -1.18], "O2": [0.07, -0.07], "O3": [0.06, -0.06]}, "with_spin_orbit": {"sizes_of_spin_moments_μB": {"Pu": 1.08}}, "without_it_on_the_same_k_points": {"sizes_of_spin_moments_μB": {"Pu": 1.18}}, "list_of_orders": [{"order": "the ground state's order (spins opposed in half of the Pu–Pu pairs at 5.08 Å, none at 7.15 Å and all at 7.19 Å)", "energy_meV_per_magnetic_atom": -0.8}, {"order": "spins opposed in half of the Pu–Pu pairs at 5.08 Å, all at 7.15 Å and all at 7.19 Å", "energy_meV_per_magnetic_atom": -0.8}, {"order": "spins opposed in none of the Pu–Pu pairs at 5.08 Å, all at 7.15 Å and none at 7.19 Å", "energy_meV_per_magnetic_atom": 0.0}, {"order": "parallel spins", "energy_meV_per_magnetic_atom": 0}, {"order": "spins opposed in all of the Pu–Pu pairs at 5.08 Å, none at 7.15 Å and none at 7.19 Å", "energy_meV_per_magnetic_atom": 0.1}]}, "ground_state": {"method": "r²SCAN", "program": "dft", "energy_above_hull_meV_per_atom": 105}, "notes_on_the_results": {"notes": ["By their coarse meshes of k-points, the list's energies can be several meV off.", "The lowest orders that were compared lie within 1 meV per magnetic atom of each other, so in this method the crystal would order only below about 10 K, if at all, unless other pairs of spins couple more strongly.", "Spins are opposed in half of the Pu–Pu pairs at 5.08 Å and in none at 7.15 Å. The spins form alternating (110) layers, 5.1 Å apart.", "This is the lowest state found from seven collinear starts. The list's distances and energies, per Pu, are from rougher runs with fewer k-points, on the structure relaxed from parallel spins. With the full k-points, and relaxed only where that promised a gain, this state lies 0.8 meV per Pu below parallel spins. Relaxing this order promised next to no gain, so its structure is the one to which the parallel start relaxed. The list leaves out further states, from +0.1 up."]}}